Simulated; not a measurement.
{"formula": "YAg7Zn5", "space_group": "Imm2", "property": "optical response and colour of a metal", "method": {"name": "r²SCAN", "program": "dft", "known_error": "In our tests on 21 metals, its reflectance near 633 nm missed the measured one by 4 percentage points in the median, but by 19 to 28 in copper, TiN and AuAl₂, and in an earlier test by 38 in VN."}, "notes": ["The spectrum is that of independent particles, without local fields or spin–orbit coupling. The free electrons' damping isn't calculated, but taken as 0.1 eV. The transitions between bands are smeared by 0.1 eV, and their lifetimes, which would smooth peaks and dips, are left out.", "A reflectance is a flat surface's at normal incidence, and the colour is that of its mirror reflection in daylight. They and ε are means over polarisations. The film is free-standing and has that mean ε, and the sunlight is AM1.5G. The sphere is far smaller than the wavelength, and a value for a range is a mean over photon energy.", "r²SCAN puts the filled d bands of Ag too high, so any transitions from them begin too low, in a true metal by some tenths of an eV.", "The lowest plasmon is taken as the first energy at which ε₁ rises through zero with an ε₂ under 2, or under 5 if that zero is sharp. The strongest peak of energy loss can lie far higher. Over 8 eV ε₁ often grazes zero, so the plasmon can be many eV wide, and another zero could have counted. Its energy hasn't been tested against measurement."], "values": {"unscreened_plasma_energy_of_free_electrons_eV": 5.36, "least_unscreened_plasma_energy_over_polarisations_eV": 5.16, "polarisation_of_plasmon_and_onset": "none, as they are those of the mean ε", "lowest_plasmon_eV": 8.13, "interband_onset_eV": null, "reflectance_percent": {"450 nm": 64, "550 nm": 75, "633 nm": 78, "650 nm": 78}, "permittivity_at_633_nm": {"ε1": -18, "ε2": 13}, "interband_ε2": {"0.5 eV": 117, "0.75 eV": 76, "1 eV": 58, "1.25 eV": 33, "1.5 eV": 20, "2 eV": 12, "3 eV": 6.0, "5 eV": 5.2}, "plasmonic_quality_−ε1/ε2_at_633_nm": 1.4, "colour_CIELAB": {"L*": 89, "a*": -1, "b*": 9, "C*": 9}, "sunlight_absorbed_by_an_opaque_piece_percent": 23, "daylight_through_a_10_nm_film_percent": 33, "width_of_hyperbolic_range_eV": 0.0, "absorption_of_a_small_sphere_in_water_um2_per_um3": {"400 to 700 nm": 23, "700 to 1350 nm": 2.4}, "mean_interband_ε2_from_800_to_2500_nm": 57}, "structure": {"cell": {"a": 5.13, "b": 9.223, "c": 9.281}, "sites": [["Y", "2a", 0, 0, 0], ["Ag", "2a", 0, 0, 0.3459], ["Ag", "2a", 0, 0, 0.6491], ["Ag", "2b", 0, 0.5, 0.2836], ["Ag", "4d", 0, 0.2929, 0.5074], ["Ag", "4d", 0, 0.3484, 0.0023], ["Zn", "2b", 0, 0.5, 0.7254], ["Zn", "8e", 0.2496, 0.252, 0.7552]], "relaxed_in": "r²SCAN", "starting_structure": "a calculated one from the Alexandria database"}, "ground_state": {"method": "r²SCAN", "program": "dft", "energy_above_hull_meV_per_atom": 4, "magnetic_order": "none"}, "notes_on_the_results": {"notes": ["The free electrons' plasma energy is 5.36 eV (5.7 along a, 5.2 along b and 5.2 along c). With the transitions between bands, the lowest plasmon lies at 8.13 eV, where the mean ε₁ rises through zero and ε₂, with the free electrons' part, is 2.0. By axis, the lowest plasmons are: 7.82 eV along a, none under 8 eV (a zero at 7.64 eV is too damped) along b and none under 8 eV along c.", "The mean ε₂ of the transitions between bands is already over 1 at 0.3 eV, the lowest energy that is looked at, so no onset is given. A clear window, in which it stays under 1 just above the plasmon, is looked for only where the plasmon lies under 5 eV.", "At 633 nm, depending on the polarisation, it reflects 79% along a, 79% along b and 76% along c, a contrast of 3 points.", "The absorption of a small sphere of it in water has no strong, clear peak between 0.5 and 5 eV, but rises to 101 μm² per μm³ by 5 eV. The sphere's plasmon needs ε₁ near −3.5 and a small ε₂.", "From 7.65 eV to 8 eV, the highest that is looked at, ε₁ is negative for one polarisation and positive for another. But to count as hyperbolic it has to be larger in size than ε₂ in both, and no such range is 0.05 eV wide. Within that stretch it comes nearest at 7.97 eV, where ε is 0.12 + 1.7i along a, −0.02 + 2.3i along b and −0.14 + 2.0i along c."]}, "run_times": {"this_property": ["r²SCAN single point with independent-particle optics (13 atoms, 320 k-points, 80-point k-mesh for the optics, 175 bands, k·p interpolation between the k-points): 2.2 min on 4 vCPUs (AMD EPYC)."]}}